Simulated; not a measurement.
{"formula": "Y2NbRh5Ga2", "space_group": "P4/mbm", "property": "orbital make-up of the electronic states", "method": {"name": "r²SCAN, with Löwdin's projections of the states", "program": "our DFT code", "known_error": "In our tests on 61 crystals, our DFT code and VASP agreed within 0.05 eV on a centre and 1 point on a share nine times in ten, but another choice of orbitals often changes a share by 10 to 60% of itself, and typically moves a centre by 0.1 eV, or by 0.3 for an early metal's d and 0.7 for a metal's p."}, "notes": ["Our DFT code projects the states on free atoms' orbitals, made orthogonal by Löwdin's method, and our own script averages over energy, so counts and shares are approximate.", "A shell's centre is the mean energy of the middle 80% of its filled states, over all its element's atoms, and its marks are the means around their 10% and 90% points. Its count includes its share of the bonds, so a formally empty shell has one too.", "Energies are from the Fermi level, and states are counted down to −12 eV, or −17 for Y 4d, Nb 4d, Ga 4s and Ga 4p. A shell may have gaps between its marks, so its centre is a mean and needn't be a level. Weight in a distant band can pull a mark far out, and the centre too.", "Densities of states are of both spins, and are converged to about 5%, except beside narrow peaks and in dips. Those at the Fermi level are averaged over about 0.1 eV, so beside a steep edge they take in its tail.", "The rest of the states lies in shells that aren't named, such as most elements' outer s, or in no orbital, as between the atoms. Most metals' empty p shells aren't projected on, so their neighbours' counts and shares take in part of that weight.", "The d shell of Y is wide enough to take in part of the neighbours' states, so its weight in the filled states and at the Fermi level can be too high."], "structure": {"cell": {"a": 9.789, "c": 3.521}, "sites": [["Y", "4g", 0.1725, 0.6725, 0], ["Nb", "2a", 0, 0, 0], ["Rh", "2c", 0, 0.5, 0.5], ["Rh", "8j", 0.0662, 0.202, 0.5], ["Ga", "4g", 0.375, 0.875, 0]], "relaxed_in": "r²SCAN", "starting_structure": "a calculated one from the Alexandria database"}, "values": {"filled_shells": {"Y 4d": {"electrons_per_atom": 2.0, "centre_eV": -2.82, "lower_mark_eV": -6.0, "upper_mark_eV": -0.7}, "Nb 4d": {"electrons_per_atom": 3.9, "centre_eV": -2.97, "lower_mark_eV": -4.6, "upper_mark_eV": -0.9}, "Rh 4d": {"electrons_per_atom": 8.3, "centre_eV": -2.79, "lower_mark_eV": -4.4, "upper_mark_eV": -1.3}, "Ga 4s": {"electrons_per_atom": 1.1, "centre_eV": -7.46, "lower_mark_eV": -8.9, "upper_mark_eV": -2.5}, "Ga 4p": {"electrons_per_atom": 2.1, "centre_eV": -3.59, "lower_mark_eV": -5.6, "upper_mark_eV": -0.9}}, "states_at_the_fermi_level_per_eV_per_atom": 0.37, "mean_states_per_eV_per_atom_in_ranges_from_the_fermi_level": {"−1.5 to 0 eV": 0.61, "−0.3 to 0 eV": 0.36, "0 to 0.3 eV": 0.43, "0 to 1.5 eV": 0.74}, "shares_at_the_fermi_level_percent": {"Rh 4d": 50, "Y 4d": 14, "Ga 4p": 11, "Nb 4d": 11, "Ga 4s": 3, "the rest": 11}, "states_at_the_fermi_level_per_eV_per_atom_of_its_element": {"Y 4d": 0.25, "Nb 4d": 0.41, "Rh 4d": 0.37, "Ga 4s": 0.047, "Ga 4p": 0.21}}, "ground_state": {"method": "r²SCAN", "program": "our DFT code", "energy_above_hull_meV_per_atom": 22, "magnetic_order": "none"}, "notes_on_the_results": {"notes": ["Within 1.5 eV of the Fermi level the density of states, per eV and atom and averaged over about 0.1 eV, is highest (1.19) at +1.35 eV. Within 1.5 eV of the Fermi level it is lowest (0.36) at −0.15 eV."]}, "run_times": {"this_property": ["Our DFT code, r²SCAN single point with density of states (20 atoms, 160 k-points, 931-point k-mesh for the density of states): 78 s on 16 vCPUs (Intel Xeon)."]}}